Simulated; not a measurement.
{"material": "rutile TiO₂ with 2 Gd for Ti and 1 O vacancy in 12 formula units, in the lowest arrangement found, stress-free", "wanted": "its permittivity, soft modes and gap, as a capacitor's dielectric", "series": ["rutile TiO₂ with 2 M for Ti and 1 O vacancy in 12 formula units, in the lowest arrangement found, stress-free: M changes", "rutile TiO₂ with n times 2 Gd for Ti and 1 O vacancy, in the lowest arrangement found, stress-free: the share changes"], "method": "Plane-wave PAW DFT in VASP 6.6.1 (a patched build, r10 and r13), at 0 K and without spin, in a neutral periodic cell, Ti₁₀Gd₂O₂₃. It has a cutoff of 600 eV, mostly the GW potentials, a correction for Pulay stress, and 8 k-points, moved a quarter of a step off Γ. The 4f shell of Gd is held in the core. The learned potential PET-MAD relaxed all 38 distinct arrangements of the added and missing atoms. It then searched for distortions from 212 shaken starts, and PBEsol relaxed its lowest 5 minima and went on from the lowest. The arrangements had two searches, of which the second and longer favoured symmetric ones, and replaced the first only if PBEsol put it 3 meV per formula unit lower. As the cell repeats, its added Gd atoms form endless sheets of sites under 4.7 Å apart. Each functional relaxed the atoms and the lattice itself, and went on downhill wherever a vibration at Γ was unstable, alone or with a strain, whose stiffness was taken from the learned potential. So only distortions with this cell's period were tried. Force constants are by central differences: along all 102 directions in PBEsol, and along the soft and polar ones (17 in r²SCAN+rVV10 and 44 in the LDA) in the others, with PBEsol's between the rest. Optical permittivities and Born charges are by perturbation theory, which VASP doesn't have for meta-GGAs. So each permittivity that is labelled r²SCAN+rVV10 has that functional's structure and forces, but PBEsol's optical part and Born charges on that structure. For fields of 1 MV/cm, the atoms are relaxed at fixed strain under the field's forces on their zero-field Born charges, with the symmetry that the field leaves. Gaps are on a finer mesh through Γ. A hybrid's is for the r²SCAN+rVV10 structure, as PBEsol's gap there plus the hybrid's change from it on a coarse mesh. The dielectric-dependent hybrid is PBE0 with its share of exact exchange set to 1 over PBEsol's mean optical permittivity there.", "definitions": "Permittivities are relative and at fixed strain, for one domain with classical ions at 0 K, and have no part from moving walls, hopping defects or carriers. a, b and c are the conventional axes of the ideal rutile structure, as this cell deforms them. Where it shears them, values along a, b and c are along the three perpendicular directions that lie nearest to them. A mean is a third of the trace. A numerical range is for every force constant being 0.1 eV/Å² stiffer or softer, and a permittivity is given as over a value where a direction that carries a dipole is too flat to resolve. The permittivity between two fields is the change in electric displacement over the change in field, each applied to the relaxed cell. An axis's soft mode is the lowest transverse vibration that gives at least a tenth of the ions' permittivity along it, or else the one that gives most. Where several give about a tenth, a slight change in the forces can change which that is. A negative frequency is an imaginary one. A polar distortion is one that allows a polarisation which the ions on their ideal sites wouldn't, and may be only a dopant's off-centring. Shifts are from the nearest ideal sites, less the anions' mean shift. Their polarisation has no part from the electrons, and includes that of the atoms that move around a dopant or vacancy, which isn't ferroelectricity. Space groups hold within 0.012 Å, and coordinations are Hoppe's effective ones. A cell's framework is the bonds of the cations on Ti's sites, up to 1.3 times each one's mean length. The cell counts as its phase while it keeps most of the ideal framework's bonds, gains few others, and keeps roughly its shape, so it may be tilted, distorted, or rebuilt around a dopant.", "known_errors": ["Against measurements, where the first method is judged by marks that were set beforehand. In these checks alone, a cell with any polar distortion counts as having a 1/ε of 0, since none of the measured crystals is ferroelectric.", "1/ε of rutile, anatase, SnO₂ and GeO₂ at room temperature, in r²SCAN+rVV10, PBEsol and the LDA: 7 values are off by a mean 27%, 31% and 21%, or with signs −23%, −31% and −19% (mark 20%). That misses.", "1/ε of rutile, titanates and BaZrO₃ under 50 K, in r²SCAN+rVV10, PBEsol and the LDA: 6 values are off by a mean 32%, 49% and 31%, or with signs −27%, −49% and −2.7% (mark 20%). That misses.", "1/ε between undoped oxides or their axes, in r²SCAN+rVV10, PBEsol and the LDA: 20 changes are off by 23%, 24% and 26% of their mean size (mark 50%); the sign is right in 20, 20 and 20 of 20 (mark 80%). That passes. Scored again afterwards, with each polar cell's own permittivity: 20 changes are off by 24%, 26% and 26% of their mean size; the sign is right in 20, 19 and 20 of 20.", "1/ε with doping or alloying, in rutile, perovskites and MgO, where Al in rutile has only a sign, in r²SCAN+rVV10, PBEsol and the LDA: 7 changes are off by 132%, 122% and 136% of their mean size (mark 50%); the sign is right in 8, 5 and 7 of 10 (mark 80%). That misses. Scored again afterwards, with each polar cell's own permittivity: 7 changes are off by 62%, 72% and 63% of their mean size; the sign is right in 8, 6 and 7 of 10.", "SrTiO₃'s permittivity between ±1 MV/cm at room temperature, from a fit that is probably extrapolated, and which of two directions in rutile a field lowers more, in r²SCAN+rVV10, PBEsol and the LDA: 1 value is off by 39%, 54% and 17%, or with signs 39%, 54% and 17% (mark 30%); the sign is right in 1, 1 and 1 of 1 (mark 100%). That misses.", "Undoped oxides' soft modes at room temperature, in r²SCAN+rVV10, PBEsol and the LDA: 11 values are off by a mean 17%, 27% and 15%, or with signs −14%, −27% and −9% (mark 15%). That misses.", "Undoped oxides' lattice constants at room temperature, in r²SCAN+rVV10, PBEsol and the LDA: 12 values are off by a mean 0.2%, 0.3% and 1.2%, or with signs −0.2%, −0.3% and −1.2% (mark 0.5%). That passes.", "Undoped oxides' optical permittivity, which for the first method is PBEsol's on its structure, in r²SCAN+rVV10, PBEsol and the LDA: 7 values are off by a mean 15%, 16% and 15%, or with signs 15%, 16% and 15% (mark 10%). That misses.", "Undoped oxides' gaps, mostly optical ones, in HSE06, the dielectric-dependent hybrid, r²SCAN+rVV10, PBEsol and the LDA: 18 values are off by a mean 8%, 6%, 29%, 42% and 40%, or with signs −2.6%, 3.0%, −29%, −42% and −40% (mark 10%); 11 changes are off by 38%, 20%, 38%, 48% and 43% of their mean size (mark 50%); the sign is right in 10, 11, 10, 9 and 10 of 11 (mark 80%). That passes.", "Undoped rutile TiO₂ is much too soft here. Its permittivity in r²SCAN+rVV10 is about 270 along a and 440 along c, against a measured 90 and 167 at room temperature, and 115 and 251 at 4 K (Samara and Peercy). So it probably turns polar too readily with strain or dopants. In PBEsol even the stress-free crystal distorts, by its vibration at (½, ½, ¼), which the real one doesn't.", "A ferroelectric cell's permittivity is that of one frozen domain. So a dopant or strain that makes it more polar can lower it here, and yet raise it at room temperature, by bringing the Curie point nearer. No such permittivity has a check against measurements.", "A finer k-mesh moved a soft mode's force constant by up to 0.1 eV/Å² in rutile, anatase and SrTiO₃, which is about 3% of a permittivity of 100, and 30% of one of 1,000. Equivalent axes can differ by as much. Four cases were repeated whole on finer meshes, which moved their gaps by under 1%.", "In the first 63 repeats in Quantum ESPRESSO, with other potentials, PBEsol's 1/ε differed by a median 3%. Soft crystals differed more: KTaO₃'s permittivity was about 330 here and 2,500 there, and BaO's 109 and 75.", "A doped cell is one arrangement, and not an average over them. So the arrangement, and the cell's shape, can decide the sign of a change, and of a trend with the share.", "The learned potential slightly favours polar forms. Of the first 135 cells that were searched again from another seed, two ended lower, by 1 and 4 meV per formula unit. "], "doubts": ["Some of these results are doubtful; see the notes after them."], "static_permittivity_along_a_b_c": {"r²SCAN+rVV10": [32.2, 34.9, 71.2], "PBEsol": [33.7, 38.0, 65.8], "LDA": [32.1, 30.6, 114]}, "mean_static_permittivity": {"r²SCAN+rVV10": 46.1, "PBEsol": 45.8, "LDA": 58.9}, "principal_static_permittivities": {"r²SCAN+rVV10": [19.0, 45.4, 74.0], "PBEsol": [18.9, 48.8, 69.6], "LDA": [19.9, 41.4, 115]}, "optical_permittivity_along_a_b_c": {"PBEsol on the r²SCAN+rVV10 structure": [5.89, 5.87, 6.54], "PBEsol": [5.81, 5.8, 6.49], "LDA": [6.08, 6.05, 6.7]}, "along c (the most polarisable axis in PBEsol)": {"static_permittivity's_numerical_range": {"r²SCAN+rVV10": [66.3, 77.8], "PBEsol": [61.5, 71.9], "LDA": [101, 134]}, "permittivity_between_fields_of_±1_MV_per_cm": {"r²SCAN+rVV10": 143, "PBEsol": 144, "LDA": 123}, "polarisation_gained_in_each_field_uC_per_cm2": {"r²SCAN+rVV10": [4.95, 20.12], "PBEsol": [4.8, 20.5], "LDA": [14.8, 6.76]}, "energy_stored_in_each_field_J_per_cm3": {"r²SCAN+rVV10": [2.31, 6.48], "PBEsol": [2.28, 8.31], "LDA": [6.31, 3.06]}}, "soft_mode_along_a_b_c_per_cm": {"r²SCAN+rVV10": [248, 49, 49], "PBEsol": [269, 40, 68], "LDA": [266, 272, 57]}, "its_share_of_the_ions'_permittivity": {"r²SCAN+rVV10": [0.11, 0.17, 0.15], "PBEsol": [0.08, 0.23, 0.14], "LDA": [0.07, 0.12, 0.57]}, "the_cell's_lowest_and_highest_optical_vibration_per_cm": {"PBEsol": [40, 827]}, "gap_eV": {"r²SCAN+rVV10": 2.48, "PBEsol": 2.11, "LDA": 2.03, "HSE06": 3.73, "dielectric-dependent hybrid": 3.65}, "dielectric-dependent_hybrid's_share_of_exact_exchange": 0.164, "space_group": {"r²SCAN+rVV10": "P1, with a polar distortion", "PBEsol": "P1, with a polar distortion", "LDA": "P1, with a polar distortion"}, "a_b_c_A": {"r²SCAN+rVV10": [4.659, 4.678, 3.1], "PBEsol": [4.674, 4.691, 3.089], "LDA": [4.597, 4.617, 3.069]}, "angles_deg": {"r²SCAN+rVV10": [90.0, 89.8, 94.6], "PBEsol": [89.9, 89.9, 95.0], "LDA": [90.4, 89.5, 94.2]}, "volume_per_formula_unit_A3": {"r²SCAN+rVV10": 33.66, "PBEsol": 33.73, "LDA": 32.48}, "mean_polar_shift_of_Ti_along_a_b_c_A": {"r²SCAN+rVV10": [-0.031, 0.056, 0.011], "PBEsol": [-0.036, 0.057, 0.015], "LDA": [-0.029, 0.053, -0.04]}, "polarisation_of_the_ions'_shifts_by_formal_charges_uC_per_cm2": {"r²SCAN+rVV10": 12.8, "PBEsol": 12.6, "LDA": 15.6}, "saddles_that_it_left": {"PBEsol": ["Pm, with a vibration of 45i per cm, for a gain of 4.30 meV per formula unit"]}, "what_explains_them_in_r²SCAN+rVV10": {"by_element": {"Gd": {"mean_bond_A": 2.282, "shortest_bond_A": 2.203, "coordination": 6.3, "largest_shift_A": 0.49, "mean_PBEsol_born_charge_along_a_b_c_e": [4.08, 4.03, 4.72]}, "Ti": {"mean_bond_A": 1.917, "shortest_bond_A": 1.747, "coordination": 5.1, "largest_shift_A": 0.42, "mean_PBEsol_born_charge_along_a_b_c_e": [5.36, 5.34, 6.19]}, "O": {"largest_shift_A": 0.47, "mean_PBEsol_born_charge_along_a_b_c_e": [-2.68, -2.67, -3.1]}}, "framework's_bonds": {"ideal": 69, "lost": 0, "new": 2}, "cations_on_the_sites_beside_each_anion_vacancy": ["Ti Ti Ti"], "valence_edge": {"over_the_mean_potential_at_the_oxygen_cores_eV": 122.62, "elements'_shares": {"O": 0.98}}, "conduction_edge": {"over_the_mean_potential_at_the_oxygen_cores_eV": 125.1, "elements'_shares": {"Ti": 0.89, "O": 0.09}}}, "changes": {"from": "rutile TiO₂, stress-free", "1000 over the mean static permittivity": {"r²SCAN+rVV10": 18.6, "PBEsol": 19.7, "LDA": 12.9, "methods_agree_on_the_sign": "yes"}, "the permittivity between fields of ±1 MV/cm along the most polarisable axis": {"r²SCAN+rVV10": -161.0, "PBEsol": -271.0, "LDA": -149.0, "methods_agree_on_the_sign": "yes"}, "the gap, in eV": {"r²SCAN+rVV10": 0.27, "PBEsol": 0.24, "LDA": 0.19, "HSE06": 0.33, "dielectric-dependent hybrid": 0.65, "methods_agree_on_the_sign": "yes"}}, "r²SCAN+rVV10_structure": {"cell_A": [[4.467, 4.484, 0.008], [4.844, -4.863, 0.007], [-0.016, -0.001, -9.299]], "fractional_positions": {"Gd": "0.0320 0.4707 0.8333; 0.5521 0.0526 0.8368", "Ti": "0.9937 0.4530 0.4931; 0.9987 0.4523 0.1753; 0.0082 0.9658 0.6539; 0.4946 0.0508 0.4942; 0.9958 0.9704 0.3236; 0.4935 0.9420 0.1776; 0.0084 0.9791 0.9961; 0.5021 0.5344 0.6672; 0.4951 0.5303 0.3603; 0.5036 0.5520 0.9824", "O": "0.9429 0.1567 0.8435; 0.0078 0.8081 0.8317; 0.2058 0.5130 0.6304; 0.0019 0.1953 0.4998; 0.0041 0.8114 0.4901; 0.1976 0.4835 0.3315; 0.9987 0.1901 0.1690; 0.0089 0.8032 0.1749; 0.2199 0.4918 0.0377; 0.4544 0.3637 0.8309; 0.3005 0.0217 0.6508; 0.7082 0.0027 0.6281; 0.5012 0.3217 0.4974; 0.3045 0.0152 0.3304; 0.6900 0.0101 0.3290; 0.3050 0.0088 0.0226; 0.7069 0.9763 0.0414; 0.5047 0.7154 0.8275; 0.4987 0.7084 0.4947; 0.4964 0.6769 0.1786; 0.7917 0.4981 0.6486; 0.7943 0.4867 0.3293; 0.7781 0.4828 0.0214"}}, "notes_on_the_results": {"doubts": ["The rutile cell is partly rebuilt, since its framework has 2 bonds that the ideal phase lacks.", "In r²SCAN+rVV10, PBEsol and the LDA a field of 1 MV/cm seems to switch the cell to another polarisation or form, which may even lie slightly lower, so the permittivity between the fields includes that jump, and may not be reversible.", "In r²SCAN+rVV10, PBEsol and the LDA the cell is polar, so its permittivity may be a frozen ferroelectric's, and far from that at room temperature."]}, "run_times": ["a search with the learned potential PET-MAD, 3 runs (35 atoms): 233 to 289 s each on 16 vCPUs (AMD EPYC, Intel Xeon).", "a search with the learned potential PET-MAD, 3 runs (35 atoms): 245 to 469 s each on 32 vCPUs (AMD EPYC).", "PBEsol relaxation in VASP, 23 runs (35 atoms): 245 to 1,274 s each on 32 vCPUs (AMD EPYC, Intel Xeon).", "PBEsol forces on displaced atoms in VASP, 49 runs (35 atoms): 971 to 2,439 s each on 32 vCPUs (AMD EPYC, Intel Xeon).", "r²SCAN+rVV10 relaxation in VASP, 9 runs (35 atoms): 738 to 1,833 s each on 32 vCPUs (AMD EPYC, Intel Xeon).", "PBEsol permittivity and Born charges by perturbation theory in VASP, 4 runs (35 atoms): 981 to 2,281 s each on 32 vCPUs (AMD EPYC, Intel Xeon).", "r²SCAN+rVV10 forces on displaced atoms in VASP, 17 runs (35 atoms): 664 to 2,663 s each on 32 vCPUs (AMD EPYC, Intel Xeon).", "LDA relaxation in VASP, 9 runs (35 atoms): 402 to 988 s each on 32 vCPUs (AMD EPYC, Intel Xeon).", "LDA forces on displaced atoms in VASP, 19 runs (35 atoms): 365 to 2,099 s each on 32 vCPUs (AMD EPYC, Intel Xeon).", "r²SCAN+rVV10 relaxation under constant forces in VASP, 6 runs (35 atoms): 726 to 1,495 s each on 32 vCPUs (AMD EPYC, Intel Xeon).", "r²SCAN+rVV10 levels on a fine mesh in VASP (35 atoms): 501 s on 32 vCPUs (Intel Xeon).", "PBEsol relaxation under constant forces in VASP, 2 runs (35 atoms): 366 to 938 s each on 32 vCPUs (AMD EPYC, Intel Xeon).", "PBEsol levels on a fine mesh in VASP, 5 runs (35 atoms): 214 to 606 s each on 32 vCPUs (AMD EPYC, Intel Xeon).", "LDA permittivity and Born charges by perturbation theory in VASP (35 atoms): 994 s on 32 vCPUs (AMD EPYC).", "LDA relaxation under constant forces in VASP, 2 runs (35 atoms): 556 to 779 s each on 32 vCPUs (AMD EPYC).", "LDA levels on a fine mesh in VASP (35 atoms): 271 s on 32 vCPUs (Intel Xeon).", "HSE06 single point in VASP, 4 runs (35 atoms): 747 to 2,100 s each on 32 vCPUs (AMD EPYC, Intel Xeon).", "dielectric-dependent hybrid single point in VASP (35 atoms): 1,271 s on 32 vCPUs (AMD EPYC).", "a relaxation with the learned potential PET-MAD (35 atoms): 52 s on 8 vCPUs (AMD EPYC)."]}